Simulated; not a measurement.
{"formula": "AmZr2F11", "space_group": "Ibam", "property": "relaxed structure and formation energy", "method": {"name": "r²SCAN", "program": "dft", "known_error": "On compounds of Pa to Cm in our tests, with or without rVV10, it missed over 50 measured formation enthalpies by 0.07 to 0.08 eV per atom and 147 volumes by 2.2% on average."}, "notes": ["DFT took every step of the relaxation. No distortion of lower symmetry was looked for, except any that an order of spins or orbitals brings, so the crystal may be unstable against one.", "The values with spin–orbit coupling rest on a further run, with no atom moved and the spins started along c. All the others leave it out. With Pa to Cm we haven't tested the coupling's effect on the formation energy against measurement, and it can differ much between functionals and between programs.", "The hull is built from a list of measured and predicted phases of these elements, in the same method. Most of those were relaxed by a learned potential and then loosely by DFT, which in a few left the potential's cell as it was.", "In our tests the cohesive energies of 22 transition metals missed by 0.4 eV per atom on average, and a compound carries its elements' errors in proportion.", "In our tests the cohesive energies of Th to Cm missed by up to 1 eV per atom.", "The density takes Am's mass number as 243.", "A label such as F1 counts that element's sites, in the structure's order.", "Our list of phases has no other structure of this formula, so none was compared.", "Nearly all the compounds of Am from which the hull is built are copies of like elements' compounds, so a missing competing phase is likelier than usual.", "A partly filled 5f shell has several states in r²SCAN, and a calculation can end in one that is up to 0.1 eV per atom above the lowest, with another gap and another ranking of the magnetic orders. In our tests against measurement, r²SCAN bound trivalent americium too weakly, by about 0.8 eV for each Am atom, and tetravalent by 0.4. So it can make americium divalent where it really isn't.", "The moments on americium are the spins alone, without the orbital moment. In trivalent americium, the usual kind, the orbital moment cancels the spin, so americium may really have no moment.", "Americium has no stable isotope, so this crystal is radioactive.", "Its two gaps alone don't show whether spin–orbit coupling has inverted the bands.", "With spin–orbit coupling a gap in r²SCAN is usually too narrow, unless the bands are inverted, so it needn't be nearer the real one than the gap without.", "r²SCAN can choose the wrong magnetic order, or give one to a crystal that really has none."], "caution": "Some of these results are doubtful; see the notes after them.", "structure": {"cell": {"a": 7.796, "b": 10.074, "c": 10.955}, "sites": [["Am", "4a", 0, 0, 0.25], ["Zr", "8j", 0.1344, 0.3187, 0], ["F", "4d", 0.5, 0, 0], ["F", "8j", 0.1276, 0.7197, 0], ["F", "16k", 0.1056, 0.1825, 0.136], ["F", "16k", 0.234, 0.0786, 0.37]], "relaxed_in": "r²SCAN", "before_relaxation": {"source": "a guess, made by putting other elements into another crystal's structure, with its cell estimated from like compounds, by learned potentials and a fit to DFT's volumes", "space_group": "Ibam", "cell": {"a": 7.757, "b": 10.052, "c": 10.932}, "sites": [["Am", "4a", 0, 0, 0.25], ["Zr", "8j", 0.1343, 0.3192, 0], ["F", "4d", 0.5, 0, 0], ["F", "8j", 0.1294, 0.7187, 0], ["F", "16k", 0.1023, 0.1846, 0.1374], ["F", "16k", 0.234, 0.0762, 0.3703]]}}, "values": {"formation_energy_eV_per_atom": -4.028, "energy_above_hull_meV_per_atom": 14, "cohesive_energy_eV_per_atom": 5.69, "band_gap_eV": 0.89, "gap_is_direct": false, "least_direct_gap_eV": 0.91, "density_g_per_cm3": 4.9, "volume_Å3_per_atom": 15.36, "magnetic_order": "ferromagnetic", "kind_of_order_is_decided_in_this_method": false, "net_moment_μB_per_formula_unit": 6.0, "formation_energy_with_spin_orbit_eV_per_atom": -4.035, "band_gap_with_spin_orbit_eV": 0.45, "dimensions_of_bonding": 3, "is_polar": false, "nearest_neighbours_Å": {"Zr–F": 2.04, "Am–F": 2.37}, "neighbours": {"Am": "8 F (4 at 2.37 and 4 at 2.38 Å) [AmF₈ square antiprism]", "Zr": "7 F (4 at 2.04, 1 at 2.08 and 2 at 2.11 Å)", "F1": "2 Zr at 2.11 Å (180° apart)", "F2": "2 Zr at 2.08 and 2.11 Å (162° apart)", "F3": "1 Zr at 2.04 Å and 1 Am at 2.37 Å", "F4": "1 Zr at 2.04 Å and 1 Am at 2.38 Å"}, "lowest_mixture_of_other_formulas": [{"formula": "ZrF4", "space_group": "P2_1/c", "share_of_atoms": 0.714, "formation_energy_eV_per_atom": -4.045, "structure_is_from": "the Materials Project"}, {"formula": "AmF3", "space_group": "P6_3cm", "share_of_atoms": 0.286, "formation_energy_eV_per_atom": -4.032, "structure_is_by_analogy": true}], "energy_above_that_mixture_meV_per_atom": 14}, "notes_on_the_results": {"notes": ["The lowest orders that were compared lie within 1 meV per magnetic atom of each other, so in this method the crystal would order only below about 10 K, if at all, unless other pairs of spins couple more strongly.", "Through its 8 F, Am shares corners with 8 Zr. Through its 7 F, Zr shares corners with 4 Am and 3 Zr.", "The formation energy is relative to distorted double hcp Am (antiferromagnetic in r²SCAN, unlike the real metal), ω-Zr (lower in r²SCAN than its usual form) and F₂ molecules.", "The relaxed crystal is itself among the listed phases, one built by analogy with a form of NdZr₂F₁₁.", "The magnetic order is undecided, since the lowest states are too close to rank with confidence.", "The band gap is indirect, from Γ to the zone-boundary point k = (0, 0, 1). Both edges of the gap belong to the majority spin. The least direct gap within one spin lies at the zone-boundary point k = (0, 0, 1). r²SCAN puts the filled 5f levels of americium too high and the empty ones too low, so the real gap may be much wider than r²SCAN's, as it was by 1.5 to 2 eV in our tests of three dioxides. Here k is in the reciprocal axes of the conventional cell."]}, "run_times": {"relaxation_and_ground_state": ["r²SCAN single point (28 atoms, 3×3×3 k-mesh, spin-polarised): 38 s on 4 vCPUs (AMD EPYC).", "r²SCAN single point, 14 runs (spin-polarised): from 18 s (28 atoms, 45 k-points, light settings) to 2.7 min (56 atoms, 64 k-points) on 16 vCPUs, summing to 12 min.", "r²SCAN relaxation (28 atoms, 45 k-points, spin-polarised, 7 steps): 66 s on 16 vCPUs (AMD EPYC).", "r²SCAN single point with band energies, 3 runs (28 atoms, spin-polarised): from 45 s (32 k-points, bands at 16 k-points) to 90 s (128 k-points, bands at 8 k-points) on 16 vCPUs, summing to 3.1 min.", "r²SCAN+SOC single point with band energies, 2 runs (28 atoms, 32 k-points): 4.3 min (bands at 16 k-points) and 12 min (with a search for the band edges over many further k-points) on 16 vCPUs (Intel Xeon).", "Together these used 8.8 vCPU-hours."]}}